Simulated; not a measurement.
{"formula": "V12RhSi3", "space_group": "Pmmm", "property": "orbital make-up of the electronic states", "method": {"name": "r²SCAN, with Löwdin's projections of the states", "program": "our DFT code", "known_error": "In our tests on 61 crystals, our DFT code and VASP agreed within 0.05 eV on a centre and 1 point on a share nine times in ten, but another choice of orbitals often changes a share by 10 to 60% of itself, and typically moves a centre by 0.1 eV, or by 0.3 for an early metal's d and 0.7 for a metal's p."}, "notes": ["Our DFT code projects the states on free atoms' orbitals, made orthogonal by Löwdin's method, and our own script averages over energy, so counts and shares are approximate.", "A shell's centre is the mean energy of the middle 80% of its filled states, over all its element's atoms, and its marks are the means around their 10% and 90% points. Its count includes its share of the bonds, so a formally empty shell has one too.", "Energies are from the Fermi level, and states are counted down to −12 eV, or −17 for V 3d and Si 3p. A shell may have gaps between its marks, so its centre is a mean and needn't be a level. Weight in a distant band can pull a mark far out, and the centre too.", "Densities of states are of both spins, and are converged to about 5%, except beside narrow peaks and in dips. Those at the Fermi level are averaged over about 0.1 eV, so beside a steep edge they take in its tail.", "The rest of the states lies in shells that aren't named, such as most elements' outer s, or in no orbital, as between the atoms. Most metals' empty p shells aren't projected on, so their neighbours' counts and shares take in part of that weight."], "structure": {"cell": {"a": 4.69, "b": 4.692, "c": 9.393}, "sites": [["V", "2m", 0, 0.2486, 0], ["V", "2n", 0, 0.2469, 0.5], ["V", "2s", 0.5, 0, 0.1204], ["V", "2s", 0.5, 0, 0.3697], ["V", "4x", 0.2481, 0.5, 0.2528], ["Rh", "1f", 0.5, 0.5, 0], ["Si", "1h", 0.5, 0.5, 0.5], ["Si", "2q", 0, 0, 0.2519]], "relaxed_in": "r²SCAN", "starting_structure": "a calculated one from the Alexandria database"}, "values": {"filled_shells": {"V 3d": {"electrons_per_atom": 4.0, "centre_eV": -1.66, "lower_mark_eV": -4.0, "upper_mark_eV": -0.3}, "Rh 4d": {"electrons_per_atom": 8.2, "centre_eV": -3.85, "lower_mark_eV": -4.7, "upper_mark_eV": -2.0}, "Si 3p": {"electrons_per_atom": 3.2, "centre_eV": -3.66, "lower_mark_eV": -5.3, "upper_mark_eV": -1.6}}, "states_at_the_fermi_level_per_eV_per_atom": 0.91, "mean_states_per_eV_per_atom_in_ranges_from_the_fermi_level": {"−1.5 to 0 eV": 1.14, "−0.3 to 0 eV": 1.13, "0 to 0.3 eV": 0.78, "0 to 1.5 eV": 0.74}, "shares_at_the_fermi_level_percent": {"V 3d": 84, "Si 3p": 3, "Rh 4d": 2, "the rest": 11}, "states_at_the_fermi_level_per_eV_per_atom_of_its_element": {"V 3d": 1.03, "Rh 4d": 0.29, "Si 3p": 0.15}}, "ground_state": {"method": "r²SCAN", "program": "our DFT code", "energy_above_hull_meV_per_atom": 2, "magnetic_order": "none"}, "notes_on_the_results": {"notes": ["Within 1.5 eV of the Fermi level the density of states, per eV and atom and averaged over about 0.1 eV, is highest (1.31) at the lower end of that range. Within 1.5 eV of the Fermi level it is lowest (0.53) at +0.75 eV."]}, "run_times": {"this_property": ["Our DFT code, r²SCAN single point with density of states (16 atoms, 256 k-points, 1,372-point k-mesh for the density of states): 41 s on 16 vCPUs (AMD EPYC)."]}}